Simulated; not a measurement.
{"formula": "AgSn3Cl7", "space_group": "P2_1", "property": "Bader charges", "method": {"name": "r²SCAN+rVV10, with Bader's analysis of the density", "program": "our DFT code", "known_error": "In our tests on over 100 crystals, our DFT code's and VASP's mean charges of an element differed by 0.01 e in the median, and by about 0.3 e at most, in perchlorates, where our DFT code's match a calculation with all the electrons."}, "notes": ["Sites are numbered by element in the order of the structure's list, and are given only where an element's atoms differ by 0.05 e or more.", "A Bader charge is not an oxidation state: in a salt it's usually smaller, and in an alloy it also counts how the atoms share the space.", "Our own script averages the atoms' charges, and gives any maximum of the density on a bond between two like atoms of a non-metal or metalloid to those atoms.", "The values leave out spin–orbit coupling.", "The remaining notes are on the crystal's structure and ground state.", "r²SCAN+rVV10 puts Cu's and Ag's filled d levels too high, so such a compound's gap is typically 1 to 2 eV too narrow, and can close.", "With spin–orbit coupling a gap in r²SCAN+rVV10 is usually too narrow, so it needn't be nearer the real one than the gap without."], "caution": "The crystal's structure or ground state is in some doubt; see the notes after the results.", "structure": {"cell": {"a": 6.912, "b": 10.762, "c": 8.606, "beta": 104.56}, "sites": [["Ag", "2a", -0.0271, 0, -0.0419], ["Sn", "2a", -0.0838, 0.3196, 0.6657], ["Sn", "2a", 0.3571, 0.4066, 0.4979], ["Sn", "2a", 0.4501, 0.1947, 1.0325], ["Cl", "2a", 0.1211, 0.516, 0.748], ["Cl", "2a", 0.0765, 0.2522, 1.0102], ["Cl", "2a", -0.017, 0.3704, 0.3731], ["Cl", "2a", 0.2225, 0.1887, 0.6776], ["Cl", "2a", 0.3389, 0.5507, 0.2523], ["Cl", "2a", 0.3538, 0.9691, 0.0564], ["Cl", "2a", 0.5252, 0.7147, 0.6506]], "relaxed_in": "r²SCAN+rVV10", "starting_structure": "a calculated one from the Alexandria database"}, "values": {"mean_charges_e": {"Ag": 0.6, "Sn": 1.3, "Cl": -0.64}, "charges_of_unlike_sites_e": {"Sn1": 1.28, "Sn2": 1.3, "Sn3": 1.33}, "mean_basin_volumes_Å3": {"Ag": 19.6, "Sn": 26.0, "Cl": 30.2}}, "ground_state": {"method": "r²SCAN+rVV10", "program": "our DFT code", "energy_above_hull_meV_per_atom": 45, "magnetic_order": "none"}, "notes_on_the_results": {"notes": ["The remaining notes are on the crystal's structure and ground state.", "The crystal's relaxation moved far from the starting structure."]}, "run_times": {"this_property": ["Our DFT code, r²SCAN+rVV10 single point with Bader charges (22 atoms, 72 k-points): 32 s on 16 vCPUs (Intel Xeon)."]}}